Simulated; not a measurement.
{"property": "how strain changes a hop's barrier", "host": "bcc Nb", "formula": "Nb", "defect": "Au on a site of Nb paired with a vacancy of Nb", "symbol": "Au_Nb–v_Nb", "method": "Plane-wave PAW DFT, in a supercell of 128 sites with 4×4×4 k-points, Methfessel–Paxton smearing of 0.2 eV and the defect's own symmetry, at 0 K and without vibrations, dispersion or spin–orbit coupling. The starts are the lowest form and the highest saddle of the lowest path for long-range travel that a search with elastic bands had found in r²SCAN, without strain and with an older build. That path keeps the vacancy within 4.7 Å of the guest. PBEsol relaxed the atoms to 0.005 eV/Å without strain, and to 0.01 at each strain of the series. The saddle, to twice those forces, came from a minimum-mode search on 2×2×2 k-points that tested its curvature and order once but not its ends, and was mostly followed by relaxations across that mode and our own Newton steps along it. r²SCAN and RPBE each moved the atoms again, without strain. Each method has its own lattice and elastic constants, and its cutoff's middle is 390 eV in PBEsol, 450 eV in r²SCAN and 390 eV in RPBE. Each relaxed cell was searched for lower electronic states of that symmetry. A strained one starts from the unstrained structure and magnetic order, so another form may come lower under strain. Dipoles come from the stress less the perfect supercell's, averaged over the defect's own symmetry.", "known_error": "This kind missed its check against measurements. The main methods missed five measured migration volumes, all small and four of them in metals, by 93% of their mean size on average, and one in its sign. PBEsol came within 15% on average of ten activation volumes of diffusion in Cu, Ag, Au and Al, but those are mostly the vacancy's formation. Five interstitials' anisotropies at rest in bcc metals came within 4% on average, though four were measured only as one range. No compound or saddle's anisotropy was checked. The k-mesh suits the barrier and the migration volume, in which its error mostly cancels, but is coarse for each state's own relaxation volume and dipole. ", "definitions": "Strain and stress are positive in tension. The conventional cell's a lies along x and its b in the plane of x and y, and tensors are listed as xx, yy, zz, yz, xz and xy. The elastic dipole is minus the formation energy's slope in the strain, with the atoms' chemical potentials fixed. The relaxation volume is that energy's slope in the pressure, where 1 Å³ is 6.24 meV/GPa. It's the crystal's change of volume at a fixed number of sites. An atom's listed neighbours are only its nearest, and may leave out bonds that are over about a tenth longer. So these volumes and the series leave out the new site that a vacancy's atom may take elsewhere, which its formation volume and enthalpy would include. The barrier is the saddle's energy over the lowest form's, which needn't lie beside it, and leaves out the defect's formation. The migration dipole is the saddle's less the mean over the lowest form's orientations, and a positive migration volume means that pressure raises the barrier. Under biaxial strain the crystal is a film on the named plane with a free face, and under uniaxial stress a bar along the named direction with free sides, both by linear elasticity. Slopes are for the printed orientation under each equivalent plane or direction. The series takes at each sign the one that lowers the energy most, as if the defect could turn, and does so for the form and the saddle separately, so it gives the easiest copy of this hop, which needn't be enough for long-range travel. The barrier's slopes hold only while a strain splits the lowest form's orientations by less than kT.", "notes": ["PBEsol's C44 for niobium is about half the measured one.", "The test that the saddle is of first order didn't settle."], "host_crystal": {"space_group": "Im-3m", "a_b_c_Å": {"PBEsol": [3.271, 3.271, 3.271], "r²SCAN": [3.303, 3.303, 3.303], "RPBE": [3.329, 3.329, 3.329]}, "volume_per_atom_Å3": {"PBEsol": 17.51, "r²SCAN": 18.02, "RPBE": 18.45}, "bulk_modulus_GPa": {"PBEsol": 182, "r²SCAN": 175, "RPBE": 163}, "elastic_constants_in_PBEsol_GPa": {"C11": 265, "C12": 141, "C44": 15}}, "lowest_form": {"structure_in_PBEsol": {"point_group_within_0.04_Å": "4mm", "in_words": "One Au has 8 Nb at 2.86 Å and 1 Nb at 3.19 Å, and lies on a site of Nb, which in the perfect crystal has 8 neighbours at a mean 2.83 Å. A site of Nb, which in the perfect crystal has 8 neighbours at a mean 2.83 Å, is empty, with 8 Nb at 2.72 to 2.73 Å from its middle.", "nearest_atoms_Å": ["Au -1.66 0.00 0.00", "Nb 0.12 1.59 -1.59", "Nb 3.25 1.57 -1.57", "Nb 0.12 1.59 1.59", "Nb 3.25 1.57 1.57", "Nb 0.12 -1.59 -1.59", "Nb 0.12 -1.59 1.59", "Nb 3.25 -1.57 -1.57", "Nb 3.25 -1.57 1.57", "Nb -3.27 -1.67 -1.67", "Nb -3.27 -1.67 1.67", "Nb -3.27 1.67 -1.67", "Nb -3.27 1.67 1.67", "Nb -4.85 0.00 0.00"]}, "Bader_charges_and_volumes_in_PBEsol": "Au -1.55 e and 22.9 Å³", "elastic_dipole_eV": {"PBEsol": [-8.6, -11.1, -11.1, 0.0, 0.0, 0.0], "r²SCAN": [-8.5, -10.8, -10.8, 0.0, 0.0, 0.0], "RPBE": [-7.5, -9.6, -9.6, 0.0, 0.0, 0.0]}, "relaxation_volume_Å3": {"PBEsol": -9.0, "r²SCAN": -9.2, "RPBE": -8.8}}, "saddle": {"structure_in_PBEsol": {"point_group_within_0.04_Å": "-3m", "in_words": "One Au lies between the sites, with 6 Nb at 2.83 Å. A site of Nb, which in the perfect crystal has 8 neighbours at a mean 2.83 Å, is empty, with 1 Nb at 2.55 Å, 3 Nb at 2.74 Å and 3 Nb at 2.92 Å from its middle. A second has the same distances.", "nearest_atoms_Å": ["Au 0.00 0.00 0.00", "Nb -2.29 -2.29 2.29", "Nb 2.29 2.29 -2.29", "Nb -2.34 -2.34 -0.88", "Nb 2.34 -0.88 -2.34", "Nb 2.34 2.34 0.88", "Nb 0.88 -2.34 2.34", "Nb -0.88 2.34 -2.34", "Nb -2.34 0.88 2.34", "Nb 2.57 -0.83 0.83", "Nb -2.57 0.83 -0.83", "Nb -0.83 2.57 0.83", "Nb 0.83 0.83 2.57", "Nb 0.83 -2.57 -0.83", "Nb -0.83 -0.83 -2.57"]}, "Bader_charges_and_volumes_in_PBEsol": "Au -1.21 e and 24.5 Å³", "elastic_dipole_eV": {"PBEsol": [-9.4, -9.4, -9.4, 2.1, 2.1, -2.1], "r²SCAN": [-9.2, -9.2, -9.2, 2.8, 2.8, -2.8], "RPBE": [-7.7, -7.7, -7.7, 2.4, 2.4, -2.4]}, "relaxation_volume_Å3": {"PBEsol": -8.2, "r²SCAN": -8.4, "RPBE": -7.6}}, "hop": {"largest_moves_between_its_ends": "Au by (1.6, 1.6, -1.6) Å", "barrier_eV": {"PBEsol": 1.0, "r²SCAN": 1.05, "RPBE": 0.93}, "migration_dipole_eV": {"PBEsol": [0.9, 0.9, 0.9, 2.1, 2.1, -2.1], "r²SCAN": [0.8, 0.8, 0.8, 2.8, 2.8, -2.8], "RPBE": [1.2, 1.2, 1.2, 2.4, 2.4, -2.4]}, "migration_volume_Å3": {"PBEsol": 0.8, "r²SCAN": 0.7, "RPBE": 1.2}, "slopes_of_the_barrier": {"meV_per_%_of_biaxial_strain": {"(1 1 0), (1 0 -1), (0 1 -1)": {"PBEsol": -57, "r²SCAN": -74, "RPBE": -66}, "(1 -1 0), (1 0 1), (0 1 1)": {"PBEsol": 48, "r²SCAN": 67, "RPBE": 53}}, "meV_per_%_of_strain_under_uniaxial_stress": {"[1 0 0], [0 1 0], [0 0 1]": {"PBEsol": -3, "r²SCAN": -2, "RPBE": -4}}}, "classical_rates_with_an_assumed_prefactor_of_1e13_per_s": {"at_400_°C": {"log10_of_hops_per_s": {"PBEsol": 5.5, "r²SCAN": 5.1, "RPBE": 6.0}, "factor_at_1_GPa_of_pressure": {"PBEsol": 0.92, "r²SCAN": 0.92, "RPBE": 0.88}, "range_of_the_methods_in_decades": 0.9}}}, "agreement_of_the_methods": "Each of the defect's volumes and slopes has 3 methods. Of the 5 that aren't close to zero, they agree on every sign, and their range is a median 23% of the largest size.", "series_in_PBEsol": {"hydrostatic_pressure": {"volume_change_%": [-1.5, 0.0, 1.5], "pressure_GPa": [2.82, 0.0, -2.65], "lowest_form": {"mean_distance_from_Au_to_its_9_nearest_Nb_Å": [2.88, 2.897, 2.913], "mean_distance_from_an_empty_site_of_Nb_to_its_neighbours_Å": [2.705, 2.725, 2.745]}, "saddle": {"mean_distance_from_Au_to_its_6_nearest_Nb_Å": [2.81, 2.826, 2.842], "mean_distance_from_an_empty_site_of_Nb_to_its_neighbours_less_any_that_has_left_its_site_Å": [2.769, 2.789, 2.809]}, "barrier_eV": [1.015, 1.002, 0.988]}, "biaxial_strain_on_(1 1 0)_unless_another_is_named": {"strain_%": [-2.0, -1.0, 0.0, 1.0, 2.0], "stress_GPa": [-2.98, -1.47, 0.0, 1.09, 1.8], "volume_change_per_unit_strain": 0.49, "lowest_form": {"plane": ["(1 1 0)", "(1 1 0)", null, "(0 1 -1)", "(0 1 -1)"], "mean_distance_from_Au_to_its_9_nearest_Nb_Å": [2.886, 2.892, 2.897, 2.904, 2.912], "mean_distance_from_an_empty_site_of_Nb_to_its_neighbours_Å": [2.707, 2.717, 2.725, 2.73, 2.736]}, "saddle": {"plane": ["(1 -1 0)", "(1 -1 0)", null, "(1 1 0)", "(1 1 0)"], "mean_distance_from_Au_to_its_6_nearest_Nb_Å": [2.823, 2.825, 2.826, 2.833, 2.836], "mean_distance_from_an_empty_site_of_Nb_to_its_neighbours_less_any_that_has_left_its_site_Å": [2.777, 2.783, 2.789, 2.796, 2.802]}, "barrier_eV": [0.905, 0.953, 1.002, 0.96, 0.936]}, "uniaxial_stress_along_[1 0 0]_unless_another_is_named": {"strain_%": [-1.0, 0.0, 1.0], "stress_GPa": [-1.64, 0.0, 1.69], "volume_change_per_unit_strain": 0.3, "lowest_form": {"direction": ["[0 1 0]", null, "[1 0 0]"], "mean_distance_from_Au_to_its_9_nearest_Nb_Å": [2.894, 2.897, 2.903], "mean_distance_from_an_empty_site_of_Nb_to_its_neighbours_Å": [2.72, 2.725, 2.728]}, "saddle": {"mean_distance_from_Au_to_its_6_nearest_Nb_Å": [2.822, 2.826, 2.829], "mean_distance_from_an_empty_site_of_Nb_to_its_neighbours_less_any_that_has_left_its_site_Å": [2.784, 2.789, 2.792]}, "barrier_eV": [1.004, 1.002, 1.008]}}, "run_times": ["PBEsol relaxation and search for lower states of the perfect supercell, in the DFT code (128 atoms): 72 s on 32 vCPUs (AMD EPYC).", "PBEsol relaxation and search for lower states, in the DFT code (127 atoms): 266 s on 32 vCPUs (Intel Xeon).", "PBEsol relaxations and searches for lower states under strain of the perfect supercell, in the DFT code, 6 runs (128 atoms): 153 to 750 s each on 32 vCPUs (AMD EPYC, AMD EPYC 9755, Intel Xeon).", "PBEsol relaxations and searches for lower states under strain, in the DFT code, 3 runs (127 atoms): 512 to 2,159 s each on 32 vCPUs (AMD EPYC, AMD EPYC 9755, Intel Xeon).", "PBEsol saddle search, in the DFT code (127 atoms): 1,390 s on 32 vCPUs (Intel Xeon).", "PBEsol saddle search and search for lower states, in the DFT code (127 atoms): 286 s on 32 vCPUs (Intel Xeon).", "PBEsol saddle searches and searches for lower states under strain, in the DFT code, 3 runs (127 atoms): 769 to 1,283 s each on 32 vCPUs (AMD EPYC, Intel Xeon).", "r²SCAN relaxation and search for lower states of the perfect supercell, in the DFT code (128 atoms): 108 s on 32 vCPUs (Intel Xeon).", "r²SCAN relaxation and search for lower states, in the DFT code (127 atoms): 820 s on 32 vCPUs (Intel Xeon).", "r²SCAN saddle search and search for lower states, in the DFT code (127 atoms): 437 s on 32 vCPUs (AMD EPYC).", "RPBE relaxation and search for lower states of the perfect supercell, in the DFT code (128 atoms): 79 s on 32 vCPUs (AMD EPYC).", "RPBE relaxation and search for lower states, in the DFT code (127 atoms): 297 s on 32 vCPUs (AMD EPYC).", "RPBE saddle search and search for lower states, in the DFT code (127 atoms): 208 s on 32 vCPUs (AMD EPYC)."]}